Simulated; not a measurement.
{"formula": "HgCdSe2", "space_group": "I-42d", "property": "infrared spectrum", "method": {"name": "r²SCAN+rVV10, from the harmonic vibrations at Γ and the Born charges, with the response to a field in r²SCAN", "program": "dft", "known_error": "In our tests of r²SCAN on 200 measured infrared and Raman lines of 41 crystals, half of the frequencies were within 1.6% and nine in ten within 7%, soft ones worst, but no intensity was compared with a measurement."}, "notes": ["By symmetry, the optical modes are A1 + 3B1, seen in Raman spectra alone; 3B2 + 6E, seen in both Raman and infrared spectra; and 2A2, seen in neither.", "Only a few kinds of bond are examined in naming a mode's motion, so it may also stretch others.", "The lines are at their harmonic, transverse frequencies. Stability away from Γ wasn't calculated. Intensities are areas, averaged over directions and for a mole of the formula as it's written. A relative one has the largest as 100, and is null where symmetry forbids the line. Brackets give the direction of the field that is absorbed. Only the main shares of the kinetic energy are given.", "The remaining notes are on the crystal's structure and ground state.", "The ground state's two gaps alone don't show whether spin–orbit coupling has inverted the bands."], "caution": "Some of these results are doubtful; see the notes after them.", "values": {"infrared_active_lines": 9, "strongest_line_cm-1": null}, "structure": {"cell": {"a": 6.117, "c": 12.268}, "sites": [["Hg", "4a", 0, 0, 0], ["Cd", "4b", 0, 0, 0.5], ["Se", "8d", 0.2531, 0.25, 0.125]], "relaxed_in": "r²SCAN+rVV10", "starting_structure": "a calculated one from the Alexandria database"}, "ground_state": {"method": "r²SCAN+rVV10", "program": "dft", "energy_above_hull_meV_per_atom": 17, "magnetic_order": "none"}, "notes_on_the_results": {"notes": ["In r²SCAN+rVV10 the least direct gap is only 0.16 eV, under our limit of 0.3 eV, below which the response to a field may not be converged. So the spectrum's numbers are only as calculated, and none but the number of lines counts as a value.", "The Born charges, as means over directions and each element's atoms, are 2.89 for Hg, 2.35 for Cd and −2.62 for Se.", "The lowest frequency is too near zero to tell whether the crystal would distort, since for such a vibration a real one under 20 cm⁻¹ can't be told from an imaginary one.", "The highest longitudinal wave lies at 197 cm⁻¹.", "Spin–orbit coupling more than halves the gap in r²SCAN+rVV10, so these values, which leave it out, may be far off.", "The remaining notes are on the crystal's structure and ground state.", "In r²SCAN+rVV10, a gap as narrow as this crystal's is often half the real one, or less."]}, "run_times": {"this_property": ["r²SCAN+rVV10 finite-difference Γ-point phonons with their ground state (8 atoms, 200 k-points): 91 s on 16 vCPUs (Intel Xeon).", "r²SCAN DFPT permittivity and Born charges with their ground state (8 atoms, 200 k-points, 8×8×8 k-mesh for the density and further k-points of its own for the field's response): 86 s on 16 vCPUs (Intel Xeon).", "Together these used 47 vCPU-minutes."]}}